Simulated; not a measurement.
{"formula": "Mg4CdTe5", "space_group": "P3m1", "property": "Raman spectrum", "method": {"name": "harmonic modes at Γ, from force constants by displacements in r²SCAN+rVV10, and Born charges and Raman tensors by perturbation theory in r²SCAN, with Placzek's formula for a powder's areas at 532 nm and 300 K, off resonance", "program": "The DFT code, with our own scripts for the modes, their symmetries and their areas", "known_error": "In our tests on 40 insulators, half of 110 measured Raman lines were met within 1.4%, and nine in ten within 7%; the line of largest area was the one that is measured strongest in 8 of 10 crystals (whose spectra we took from memory), and no efficiency was set against a measured one."}, "notes": ["Strongest means of largest area. Widths aren't calculated, and a narrow line may stand taller.", "Only a few kinds of bond are examined in naming a mode's motion, so it may also stretch others.", "Polar modes are given at their transverse frequencies, with only the Raman area that is scattered within about 15 cm⁻¹ of those. Their longitudinal and oblique waves scatter at other frequencies, and are left out of the lines, the total and the shares.", "Stability away from Γ wasn't calculated.", "The values leave out spin–orbit coupling.", "The remaining notes are on the crystal's structure and ground state.", "The gap in r²SCAN+rVV10 is typically 20 to 30% too narrow, by our tests.", "With spin–orbit coupling a gap in r²SCAN+rVV10 is usually too narrow, so it needn't be nearer the real one than the gap without."], "caution": "Some of these results are doubtful; see the notes after them.", "values": {"lines_allowed_by_symmetry": 38, "strongest_line_cm-1": 141, "strongest_line_percent_of_area": 25, "strongest_line_efficiency_1e-9_per_cm_per_sr": 20, "total_efficiency_1e-9_per_cm_per_sr": 81, "lines": [{"frequency_cm-1": 14, "symmetry": "E", "area_percent_of_strongest": null, "kinetic_energy_and_motion": "Te 74%, Cd 16%"}, {"frequency_cm-1": 14, "symmetry": "E", "area_percent_of_strongest": null, "kinetic_energy_and_motion": "Te 75%"}, {"frequency_cm-1": 23, "symmetry": "E", "area_percent_of_strongest": null, "kinetic_energy_and_motion": "Te 65%, Cd 29%"}, {"frequency_cm-1": 26, "symmetry": "E", "area_percent_of_strongest": null, "kinetic_energy_and_motion": "Te 82%"}, {"frequency_cm-1": 32, "symmetry": "E", "area_percent_of_strongest": null, "kinetic_energy_and_motion": "Te 76%"}, {"frequency_cm-1": 32, "symmetry": "E", "area_percent_of_strongest": null, "kinetic_energy_and_motion": "Te 76%"}, {"frequency_cm-1": 34, "symmetry": "A1", "area_percent_of_strongest": null, "kinetic_energy_and_motion": "Te 75%"}, {"frequency_cm-1": 35, "symmetry": "E", "area_percent_of_strongest": null, "kinetic_energy_and_motion": "Te 83%"}, {"frequency_cm-1": 35, "symmetry": "A1", "area_percent_of_strongest": null, "kinetic_energy_and_motion": "Te 77%"}, {"frequency_cm-1": 38, "symmetry": "E", "area_percent_of_strongest": null, "kinetic_energy_and_motion": "Te 84%, Mg 15%"}, {"frequency_cm-1": 40, "symmetry": "E", "area_percent_of_strongest": null, "kinetic_energy_and_motion": "Te 84%, Mg 15%"}, {"frequency_cm-1": 63, "symmetry": "A1", "area_percent_of_strongest": 2, "kinetic_energy_and_motion": "Te 70%, Cd 23%"}, {"frequency_cm-1": 70, "symmetry": "A1", "area_percent_of_strongest": "<1", "kinetic_energy_and_motion": "Te 86%"}, {"frequency_cm-1": 91, "symmetry": "A1", "area_percent_of_strongest": 26, "kinetic_energy_and_motion": "Te 83%"}, {"frequency_cm-1": 98, "symmetry": "A1", "area_percent_of_strongest": "<1", "kinetic_energy_and_motion": "Te 90%"}, {"frequency_cm-1": 111, "symmetry": "A1", "area_percent_of_strongest": 12, "kinetic_energy_and_motion": "Te 85%"}, {"frequency_cm-1": 114, "symmetry": "A1", "area_percent_of_strongest": 52, "kinetic_energy_and_motion": "Te 93%"}, {"frequency_cm-1": 120, "symmetry": "A1", "area_percent_of_strongest": 65, "kinetic_energy_and_motion": "Te 94%"}, {"frequency_cm-1": 140, "symmetry": "E", "area_percent_of_strongest": 7, "kinetic_energy_and_motion": "Cd 50%, Te 50%; stretches Cd–Te"}, {"frequency_cm-1": 141, "symmetry": "E", "area_percent_of_strongest": 100, "kinetic_energy_and_motion": "Cd 50%, Te 50%; stretches Cd–Te"}, {"frequency_cm-1": 150, "symmetry": "A1", "area_percent_of_strongest": 44, "kinetic_energy_and_motion": "Cd 53%, Te 46%; stretches Cd–Te"}, {"frequency_cm-1": 158, "symmetry": "A1", "area_percent_of_strongest": "<1", "kinetic_energy_and_motion": "Cd 53%, Te 46%; stretches Cd–Te"}, {"frequency_cm-1": 237, "symmetry": "E", "area_percent_of_strongest": 9, "kinetic_energy_and_motion": "Mg 85%, Te 15%; stretches Mg–Te"}, {"frequency_cm-1": 238, "symmetry": "E", "area_percent_of_strongest": "<1", "kinetic_energy_and_motion": "Mg 85%, Te 15%; stretches Mg–Te"}, {"frequency_cm-1": 239, "symmetry": "E", "area_percent_of_strongest": 1, "kinetic_energy_and_motion": "Mg 85%, Te 15%; stretches Mg–Te"}, {"frequency_cm-1": 240, "symmetry": "E", "area_percent_of_strongest": "<1", "kinetic_energy_and_motion": "Mg 84%, Te 16%; stretches Mg–Te"}, {"frequency_cm-1": 241, "symmetry": "E", "area_percent_of_strongest": "<1", "kinetic_energy_and_motion": "Mg 84%, Te 16%; stretches Mg–Te"}, {"frequency_cm-1": 242, "symmetry": "E", "area_percent_of_strongest": 19, "kinetic_energy_and_motion": "Mg 84%, Te 16%; stretches Mg–Te"}, {"frequency_cm-1": 244, "symmetry": "A1", "area_percent_of_strongest": 10, "kinetic_energy_and_motion": "Mg 86%; stretches Mg–Te"}, {"frequency_cm-1": 245, "symmetry": "E", "area_percent_of_strongest": 9, "kinetic_energy_and_motion": "Mg 84%, Te 16%; stretches Mg–Te"}, {"frequency_cm-1": 245, "symmetry": "E", "area_percent_of_strongest": 5, "kinetic_energy_and_motion": "Mg 84%, Te 16%; stretches Mg–Te"}, {"frequency_cm-1": 268, "symmetry": "A1", "area_percent_of_strongest": "<1", "kinetic_energy_and_motion": "Mg 97%; stretches Mg–Te"}, {"frequency_cm-1": 271, "symmetry": "A1", "area_percent_of_strongest": 3, "kinetic_energy_and_motion": "Mg 95%; stretches Mg–Te"}, {"frequency_cm-1": 274, "symmetry": "A1", "area_percent_of_strongest": "<1", "kinetic_energy_and_motion": "Mg 92%; stretches Mg–Te"}, {"frequency_cm-1": 278, "symmetry": "A1", "area_percent_of_strongest": 9, "kinetic_energy_and_motion": "Mg 89%; stretches Mg–Te"}, {"frequency_cm-1": 279, "symmetry": "A1", "area_percent_of_strongest": 6, "kinetic_energy_and_motion": "Mg 89%; stretches Mg–Te"}, {"frequency_cm-1": 283, "symmetry": "A1", "area_percent_of_strongest": 10, "kinetic_energy_and_motion": "Mg 87%; stretches Mg–Te"}, {"frequency_cm-1": 286, "symmetry": "A1", "area_percent_of_strongest": 5, "kinetic_energy_and_motion": "Mg 85%; stretches Mg–Te"}], "optical_modes_by_where_symmetry_allows_them": {"Raman and infrared": "19A1 + 19E"}, "mean_electronic_permittivity": 5.37}, "structure": {"cell": {"a": 4.57, "c": 37.234}, "sites": [["Mg", "1a", 0, 0, 0], ["Mg", "1a", 0, 0, 0.199], ["Mg", "1a", 0, 0, 0.3981], ["Mg", "1a", 0, 0, 0.5997], ["Mg", "1a", 0, 0, 0.8012], ["Mg", "1b", "1/3", "2/3", 0.0995], ["Mg", "1b", "1/3", "2/3", 0.2986], ["Mg", "1b", "1/3", "2/3", 0.9005], ["Cd", "1b", "1/3", "2/3", 0.498], ["Cd", "1b", "1/3", "2/3", 0.6995], ["Te", "1a", 0, 0, 0.124], ["Te", "1a", 0, 0, 0.323], ["Te", "1a", 0, 0, 0.5247], ["Te", "1a", 0, 0, 0.7261], ["Te", "1a", 0, 0, 0.925], ["Te", "1b", "1/3", "2/3", 0.0245], ["Te", "1b", "1/3", "2/3", 0.2235], ["Te", "1b", "1/3", "2/3", 0.4221], ["Te", "1b", "1/3", "2/3", 0.6236], ["Te", "1b", "1/3", "2/3", 0.8254]], "relaxed_in": "r²SCAN+rVV10", "starting_structure": "a calculated one from the Alexandria database"}, "ground_state": {"method": "r²SCAN+rVV10", "program": "dft", "energy_above_hull_meV_per_atom": 1, "magnetic_order": "none"}, "notes_on_the_results": {"notes": ["Its lines under 50 cm⁻¹ aren't counted among the strongest, in the shares or in the efficiencies. They lie close to the laser's own line, and their areas go nearly as the inverse square of an unsure frequency. As calculated, and in percent of the strongest line above 50 cm⁻¹, those areas are 36 at 14, 97 at 14, under 1 at 23, 38 at 26, 350 at 32, 149 at 32, under 1 at 34, 93 at 35, 92 at 35, 7 at 38 and 34 at 40 cm⁻¹.", "For the three strongest lines above 50 cm⁻¹, the sites with at least 15% of the kinetic energy are: Cd1 (38%) and Te3 (37%) in the E line at 141 cm⁻¹; Te4 (24%) and Te10 (17%) in the A1 line at 120 cm⁻¹; Te1 (25%), Te7 (18%), Te6 (16%) and Te4 (15%) in the A1 line at 114 cm⁻¹. An element's sites are numbered in the structure's order.", "With a least direct gap of only 2.13 eV in r²SCAN+rVV10, the Raman strengths are rough, and in our test a gap of 1.2 eV gave ZnO the wrong strongest line. They grow fast as a gap narrows, so any error in the gap shows in them, and a laser of 2.33 eV that is near the real gap, or above it, gives other strengths, by resonance.", "The lowest frequency is too near zero to tell whether the crystal would distort, since for such a vibration a real one under 20 cm⁻¹ can't be told from an imaginary one.", "The remaining notes are on the crystal's structure and ground state.", "The ground state's band edges weren't searched for again with spin–orbit coupling, so its gap with that may be too wide."]}, "run_times": {"this_property": ["r²SCAN+rVV10 finite-difference Γ-point phonons with their ground state (20 atoms, 36 k-points): 4.3 min on 16 vCPUs (AMD EPYC).", "r²SCAN DFPT permittivity and Born charges with their ground state (20 atoms, 36 k-points, further k-points of its own for the field's response): 4.5 min on 4 vCPUs (AMD EPYC 9R45).", "r²SCAN DFPT Raman tensors and χ⁽²⁾ with their ground state (20 atoms, 25 k-points, 200-point k-mesh for the density and further k-points of its own for the field's response): 25 min on 16 vCPUs (Intel Xeon).", "Together these used 8.0 vCPU-hours."]}}